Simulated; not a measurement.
{"formula": "Ni3Cu", "space_group": "R-3m", "property": "Bader charges", "method": {"name": "r²SCAN, with Bader's analysis of the density", "program": "our DFT code", "known_error": "In our tests on over 100 crystals, our DFT code's and VASP's mean charges of an element differed by 0.01 e in the median, and by about 0.3 e at most, in perchlorates, where our DFT code's match a calculation with all the electrons."}, "notes": ["A Bader charge is not an oxidation state: in a salt it's usually smaller, and in an alloy it also counts how the atoms share the space.", "Our own script averages the atoms' charges, and gives any maximum of the density on a bond between two like atoms of a non-metal or metalloid to those atoms.", "Electrons between the atoms, as in an electride, count as an atom's unless the density has a maximum there.", "The remaining notes are on the crystal's structure and ground state.", "r²SCAN can give a metal moments that are too large, or that the real one lacks, and can choose the wrong order."], "values": {"mean_charges_e": {"Ni": -0.02, "Cu": 0.05}, "mean_basin_volumes_Å3": {"Ni": 10.8, "Cu": 10.5}}, "structure": {"cell": {"a": 7.865, "c": 2.408}, "sites": [["Ni", "9d", 0.5, 0, 0.5], ["Cu", "3b", 0, 0, 0.5]], "relaxed_in": "r²SCAN", "starting_structure": "a calculated one from the Alexandria database"}, "ground_state": {"method": "r²SCAN", "program": "our DFT code", "energy_above_hull_meV_per_atom": 123, "magnetic_order": "ferromagnetic"}, "notes_on_the_results": {"notes": ["The remaining notes are on the crystal's structure and ground state.", "The search of magnetic orders also led to another form, with space group C2/m and 10.78 Å³ per atom, which is 9 meV per atom lower.", "Another structure of this formula, one from Alexandria in space group R-3m too but with its atoms arranged differently, lies 98 meV per atom below the crystal."]}, "run_times": {"this_property": ["Our DFT code, r²SCAN single point with Bader charges (4 atoms, 5,488 k-points, spin-polarised): 50 s on 16 vCPUs (Intel Xeon)."]}}